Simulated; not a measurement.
{"formula": "AgV2(P2O7)2", "space_group": "P-1", "property": "magnetic ordering temperature, exchange couplings and magnons", "method": {"name": "r²SCAN+U (U = 1 eV on V) fit to collinear orders' energies, with a classical Monte Carlo", "program": "The DFT code and UppASD 6.0.2", "known_error": "On oxides and fluorides with a U it was mostly too low, and came within a quarter of the measured ordering temperature for 7 of 9 in our first test but only 1 of 11 in a second, where it gave 0.1 to 2 times the measured one, and it was far too high for a ferromagnetic iodide."}, "notes": ["These values belong to the calculated collinear order, which may well not be the real one, and another order would have others.", "The couplings are from the energies of collinear orders, with the relaxed crystal held. 14 runs were made, in cells of up to 42 atoms. The k-meshes have 45 to 72 points.", "The Curie–Weiss temperature is much rougher than an ordering temperature, and can have the wrong sign where couplings compete.", "A coupling's neighbours are the number of such pairs that an atom of its first site has, on average.", "With a U the couplings and magnons may still be too strong. Classical spins order too low, which can hide that in the temperature.", "An element's sites are numbered as they come in the structure.", "The remaining notes are on the crystal's structure and ground state.", "In our tests on oxides, the gap in r²SCAN with a U missed measured ones by 0.5 eV on average, and was about as often too wide as too narrow.", "r²SCAN+U can choose the wrong magnetic order, or give one to a crystal that really has none."], "caution": "The crystal's structure or ground state is in some doubt; see the notes after the results.", "values": {"curie_temperature_K": 30, "mean_field_temperature_K": 45, "curie_weiss_temperature_K": 37, "model_keeps_the_order": true, "magnon_bandwidth_meV": 33, "spin_wave_stiffness_meV_Å2": 57, "exchange_stiffness_pJ_per_m": 0.27, "mean_spins_with_what_they_induce_μB": {"V1": 1.0, "V2": 2.0}, "chief_couplings": [{"pair": "V1–V1", "distance_Å": 4.79, "neighbours": 2, "J_meV": 0.88}, {"pair": "V2–V2", "distance_Å": 4.79, "neighbours": 2, "J_meV": 0.63}, {"pair": "V1–V2", "distance_Å": 5.29, "neighbours": 2, "J_meV": 3.84}, {"pair": "V1–V2", "distance_Å": 5.58, "neighbours": 2, "J_meV": 0.69}, {"pair": "V1–V2", "distance_Å": 6.09, "neighbours": 2, "J_meV": 0.24}, {"pair": "V1–V2", "distance_Å": 6.27, "neighbours": 2, "J_meV": 0.35}]}, "structure": {"cell": {"a": 4.79, "b": 6.894, "c": 8.062, "alpha": 90.46, "beta": 93.91, "gamma": 105.08}, "sites": [["Ag", "1a", 0, 0, 0], ["V", "1b", 0, 0, 0.5], ["V", "1e", 0.5, 0.5, 0], ["P", "2i", 0.0044, 0.6227, 0.7518], ["P", "2i", 0.3845, 0.7687, 0.2999], ["O", "2i", 0.0973, 0.7969, 0.6385], ["O", "2i", 0.1577, 0.3248, 0.1034], ["O", "2i", 0.1882, 0.9091, 0.3144], ["O", "2i", 0.2216, 0.5496, 0.3588], ["O", "2i", 0.2543, 0.5387, 0.8077], ["O", "2i", 0.3505, 0.1746, 0.5747], ["O", "2i", 0.4568, 0.7528, 0.1218]], "relaxed_in": "r²SCAN+U (U = 1 eV on V)", "starting_structure": "a guess, made by putting other elements into another crystal's structure, and relaxing or resizing it with learned potentials"}, "ground_state": {"method": "r²SCAN+U", "program": "dft", "energy_above_hull_meV_per_atom": 0, "magnetic_order": "ferromagnetic", "kind_of_order_is_decided_in_this_method": false}, "notes_on_the_results": {"notes": ["They are fitted to E = −Σ J e·e over pairs of unit vectors, so a positive J favours parallel spins. There are 7 couplings, out to 6.9 Å, which take in those of longer bonds. Of the couplings, 1 is too small to tell from none, and taken as none. The fit misses the energies by 0.04 meV per spin, where those energies span 11 meV per spin.", "All of one atom's couplings add up to: V1 +12.0, V2 +11.5 meV.", "In the model this order is stable against every small turn, so no spiral, canting or other order lies lower.", "The magnons are from linear spin-wave theory without anisotropy. Their stiffness is the geometric mean of three principal values that run from 30 to 150 meV Å².", "With the same couplings, quantum spins that all had one S would have mean-field and Curie–Weiss temperatures (S + 1)/S times as large as these classical ones. But the model's moments differ in size, and if the real spins do too, no such factor holds.", "The remaining notes are on the crystal's structure and ground state.", "The magnetic order is undecided, since the lowest states are too close to rank with confidence."]}, "run_times": {"this_property": ["r²SCAN+U single point, 14 runs (spin-polarised): from 22 s (21 atoms, 72 k-points) to 69 s (42 atoms, 48 k-points) on 16 vCPUs (AMD EPYC), summing to 10 min.", "UppASD, classical Heisenberg Monte Carlo temperature scan with the model's ground state and spin waves (2 spins and 10 couplings per cell, supercells of some thousands of spins): 15 s on 16 vCPUs (Intel Xeon).", "Together these used 2.8 vCPU-hours."]}}